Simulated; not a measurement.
{"material": "HfC on GaN(0001)", "family": "contacts to nitride semiconductors", "design": {"semiconductor": "GaN", "face": "(0001)", "contact": "HfC"}, "name": "HfC on GaN(0001)", "semiconductor": "GaN", "semiconductor_face": "(0001)", "contact": "HfC", "contact_structure": "rock salt", "contact_space_group": "Fm-3m", "spin": "none, so any magnetic order is left out", "terminating_element": null, "segregated_element": null, "method": "Periodic cells of alternating semiconductor and contact, each with two interfaces and its own orientation of the contact, which takes the strain. The learned potential PET-MAD chose each cell's endings and arrangement. Our DFT code then relaxed all but the semiconductor's middle in r²SCAN (PAW, 480 eV). A barrier joins r²SCAN's Fermi level to the bulk's HSE06 band edges through the electrostatic potential in that middle, with spin–orbit coupling in the valence edge. It is the named face's, and the interface energy is the mean of that face's and the opposite one's. The interface energy is against the bulk semiconductor and the strained contact, whose strain energy is the learned potential's, at the chemical potentials given, which are in the middle of any range that is left free, and against the pure element for any added atoms. That with no reservoir has each cell at the potentials that favour it least, of those that the two crystals allow. A relaxation has settled once its forces are under 0.12 eV/Å and the next step promises under 0.03 eV, or once they are under 0.35 eV/Å and two steps have gained under 0.03 eV.", "check_against_measurements": {"summary": "This method failed its comparison with measurements on such contacts. Against published electron barriers of 13 contacts on GaN and AlN, it was 1.16 eV off (root mean square), though studies of n-type and p-type layers differ by more than that among themselves. Within one study, the difference between two contacts was 1.00 eV off, which is worse than the 0.42 eV of predicting none. AlGaN₂, BN, most compounds and interface energies are unchecked. That comparison came before the search was made to favour stoichiometric faces, and a rerun of most of its cases was still worse than predicting none. The calculated gaps of GaN and AlN are 3.15 and 5.61 eV, against a measured 3.43 (Liu et al., MRS Proceedings) and 6.02 (Physical Review B 82, 075208, 2010). So these values are this method's, and aren't known to be a real contact's.", "properties": {}}, "notes": ["on this polar face the barrier is rough, as the potential's slope in the semiconductor's middle is followed in a straight line to the face", "every interface is clean and at 0 K; the search lets the outer 3 to 4 Å of each crystal mix, which for a reactive metal can take up most or all of the contact, as that may be only 11 Å thick", "the search is short and can miss the lowest arrangement, and the barriers have no image lowering or band bending", "the k-mesh is shifted to leave out the zone's centre, so states at a band's very edge aren't sampled; a negative barrier means that the Fermi level lies in the band, and its size is rough", "VASP supplied the band edges' small steps from the k-mesh to the true extrema, and the spin–orbit shift", "in choosing the cells, any more or less N than a stoichiometric face has was priced at whichever end of the semiconductor's range of chemical potentials favours it least", "the search could add or remove outer atoms, so the element that meets the contact needn't be the one that usually ends this face"], "caution": "Some of these results are doubtful; see the notes after them.", "electron_barrier_eV": 1.1, "hole_barrier_eV": 2.05, "hse06_band_gap_eV": 3.15, "interface_energy_J_per_m2": -1.32, "interface_energy_with_no_reservoir_J_per_m2": 1.35, "values_are": "means over the cells", "cells_without_a_result": 0, "barrier_standard_error_eV": 0.27, "barrier_standard_error_is": "from the 0.27 eV by which such a contact's cells usually scatter", "chemical_potentials_against_the_elements_eV": {"Ga": -0.65, "N": -0.65, "Hf": -1.14, "C": -1.14}, "cells": [{"contact_face": "(111)", "contact_strains_percent": [-2.8, -2.8], "area_angstrom2": 26.4, "formula": "C15Ga24Hf21N27", "electron_barrier_eV": 1.1, "hole_barrier_eV": 2.05, "interface_energy_J_per_m2": -1.32, "rough_electron_barrier_at_the_opposite_face_eV": 2.41, "depth_of_the_deepest_atom_whose_bonding_differs_from_the_bulks_angstrom": 5.2, "k_mesh": [6, 6, 1], "largest_force_eV_per_angstrom": 0.054, "relaxation_settled": true, "thickest_mixed_layer_angstrom": 1.3, "contact_atoms": 36, "contact_atoms_over_3.6_angstrom_from_the_semiconductors": 21, "structure_from_the_learned_potential": {"lattice_angstrom": [[0.0, 5.523, 0.0], [-4.783, -2.761, 0.0], [-0.002, 0.816, 40.735]], "species": ["Hf", "Hf", "Hf", "C", "C", "C", "Hf", "Hf", "Hf", "N", "N", "N", "Hf", "Ga", "Ga", "Ga", "N", "N", "N", "Ga", "Ga", "Ga", "N", "N", "N", "Ga", "Ga", "Ga", "N", "N", "N", "Ga", "Ga", "Ga", "N", "N", "N", "Ga", "Ga", "Ga", "N", "N", "N", "Ga", "Ga", "Ga", "N", "N", "N", "Ga", "Ga", "Ga", "Ga", "Ga", "Ga", "N", "N", "N", "Hf", "Hf", "N", "N", "N", "Hf", "Hf", "Hf", "C", "C", "C", "Hf", "Hf", "Hf", "C", "C", "C", "Hf", "Hf", "Hf", "C", "C", "C", "Hf", "Hf", "Hf", "C", "C", "C"], "cartesian_positions_angstrom": [[-0.016, 1.023, -16.882], [-3.192, 1.023, -16.882], [-1.604, 3.804, -16.875], [-1.605, 0.1, -15.497], [-3.209, 2.875, -15.489], [-4.784, 0.114, -15.489], [-1.606, 1.97, -14.22], [-3.246, -0.836, -14.126], [-4.747, 1.925, -14.125], [-0.145, 0.981, -12.978], [-3.067, 0.98, -12.976], [-1.604, 3.946, -12.819], [-1.606, 0.29, -11.716], [-1.583, 3.155, -10.922], [-4.316, -1.014, -9.994], [-3.641, 1.752, -9.993], [-4.744, -0.921, -8.082], [-3.224, 1.84, -8.078], [-1.594, -0.913, -8.081], [-1.592, 2.792, -7.525], [-0.046, -0.008, -7.438], [-3.14, -0.009, -7.438], [-3.188, 0.004, -5.484], [0.002, 0.004, -5.484], [-1.593, 2.75, -5.531], [-0.004, 1.846, -4.875], [-1.592, -0.932, -4.881], [-3.182, 1.845, -4.875], [0.0, 1.841, -2.917], [-1.594, -0.92, -2.917], [-3.188, 1.841, -2.917], [-3.188, 0.0, -2.277], [0.0, 0.0, -2.277], [-1.594, 2.761, -2.277], [-3.188, 0.0, -0.32], [0.0, 0.0, -0.32], [-1.594, 2.761, -0.32], [0.0, 1.841, 0.32], [-1.594, -0.92, 0.32], [-3.188, 1.841, 0.32], [0.0, 1.841, 2.277], [-1.594, -0.92, 2.277], [-3.188, 1.841, 2.277], [-3.188, 0.0, 2.917], [0.0, 0.0, 2.917], [-1.594, 2.761, 2.917], [-3.192, -0.002, 4.887], [-0.003, -0.002, 4.854], [-1.597, 2.76, 4.887], [-0.003, 1.825, 5.536], [-1.584, -0.914, 5.538], [-3.203, 1.846, 5.537], [0.001, 1.725, 8.043], [-3.285, 1.893, 8.044], [-1.499, -0.869, 8.044], [-3.065, -1.77, 9.058], [-0.004, 3.532, 9.059], [-1.726, 0.992, 9.062], [-1.597, 2.758, 10.397], [-3.192, -0.003, 10.397], [-0.005, 1.965, 11.695], [-3.083, 1.775, 11.694], [-1.708, -0.986, 11.695], [-0.006, 3.709, 13.033], [-3.218, -1.855, 13.034], [-1.576, 0.907, 13.035], [-3.194, -0.001, 14.316], [-1.6, 2.76, 14.316], [-0.006, -0.001, 14.328], [-1.605, -0.923, 15.729], [-0.006, 1.847, 15.73], [-3.19, 1.838, 15.73], [-1.602, 0.92, 17.061], [-3.197, -1.842, 17.061], [-0.008, 3.682, 17.061], [-0.008, 0.001, 18.43], [-1.602, 2.763, 18.434], [-3.196, 0.001, 18.434], [-3.198, 1.841, 19.786], [-0.01, 1.841, 19.786], [-1.604, -0.92, 19.786], [-1.604, 0.923, 21.142], [-3.198, -1.838, 21.147], [-0.01, 3.684, 21.147], [-0.011, 0.001, 22.51], [-1.606, 2.764, 22.509], [-3.2, 0.001, 22.51]]}, "structure_relaxed_in_r2scan": {"lattice_angstrom": [[0.0, 5.523, 0.0], [-4.783, -2.761, 0.0], [-0.001, 0.826, 40.724]], "species": ["Hf", "Hf", "Hf", "C", "C", "C", "Hf", "Hf", "Hf", "N", "N", "N", "Hf", "Ga", "Ga", "Ga", "N", "N", "N", "Ga", "Ga", "Ga", "N", "N", "N", "Ga", "Ga", "Ga", "N", "N", "N", "Ga", "Ga", "Ga", "N", "N", "N", "Ga", "Ga", "Ga", "N", "N", "N", "Ga", "Ga", "Ga", "N", "N", "N", "Ga", "Ga", "Ga", "Ga", "Ga", "Ga", "N", "N", "N", "Hf", "Hf", "N", "N", "N", "Hf", "Hf", "Hf", "C", "C", "C", "Hf", "Hf", "Hf", "C", "C", "C", "Hf", "Hf", "Hf", "C", "C", "C", "Hf", "Hf", "Hf", "C", "C", "C"], "cartesian_positions_angstrom": [[-0.022, 1.017, -16.894], [-3.194, 1.017, -16.895], [-1.608, 3.799, -16.88], [-1.608, 0.096, -15.526], [-3.21, 2.864, -15.495], [-4.788, 0.103, -15.494], [-1.607, 1.957, -14.235], [-3.242, -0.834, -14.147], [-4.754, 1.927, -14.146], [-0.144, 0.975, -12.989], [-3.074, 0.976, -12.988], [-1.61, 3.927, -12.821], [-1.608, 0.276, -11.736], [-1.638, 3.128, -10.94], [-4.286, -0.974, -9.983], [-3.721, 1.77, -9.971], [-4.739, -0.927, -8.095], [-3.222, 1.834, -8.096], [-1.587, -0.912, -8.061], [-1.589, 2.79, -7.53], [-0.04, -0.005, -7.43], [-3.138, -0.009, -7.434], [-3.188, 0.006, -5.482], [0.006, 0.006, -5.48], [-1.592, 2.75, -5.535], [-0.003, 1.847, -4.874], [-1.592, -0.931, -4.883], [-3.18, 1.846, -4.874], [0.0, 1.841, -2.917], [-1.594, -0.92, -2.917], [-3.188, 1.841, -2.917], [-3.188, 0.0, -2.277], [0.0, 0.0, -2.277], [-1.594, 2.761, -2.277], [-3.188, 0.0, -0.32], [0.0, 0.0, -0.32], [-1.594, 2.761, -0.32], [0.0, 1.841, 0.32], [-1.594, -0.92, 0.32], [-3.188, 1.841, 0.32], [0.0, 1.841, 2.277], [-1.594, -0.92, 2.277], [-3.188, 1.841, 2.277], [-3.188, 0.0, 2.917], [0.0, 0.0, 2.917], [-1.594, 2.761, 2.917], [-3.19, -0.001, 4.889], [-0.001, -0.001, 4.86], [-1.595, 2.76, 4.889], [-0.001, 1.826, 5.536], [-1.584, -0.915, 5.536], [-3.201, 1.846, 5.536], [-0.003, 1.741, 8.034], [-3.275, 1.886, 8.034], [-1.512, -0.875, 8.034], [-3.064, -1.771, 9.043], [-0.003, 3.532, 9.043], [-1.723, 0.99, 9.043], [-1.598, 2.759, 10.398], [-3.192, -0.002, 10.398], [-0.003, 1.974, 11.696], [-3.073, 1.77, 11.696], [-1.716, -0.992, 11.696], [-0.004, 3.702, 13.04], [-3.212, -1.856, 13.041], [-1.578, 0.906, 13.041], [-3.193, -0.003, 14.32], [-1.598, 2.76, 14.321], [-0.006, -0.002, 14.315], [-1.605, -0.927, 15.732], [-0.005, 1.845, 15.731], [-3.186, 1.833, 15.732], [-1.601, 0.92, 17.055], [-3.196, -1.842, 17.054], [-0.006, 3.682, 17.054], [-0.009, 0.0, 18.424], [-1.603, 2.761, 18.428], [-3.198, 0.001, 18.428], [-3.198, 1.842, 19.776], [-0.01, 1.843, 19.774], [-1.604, -0.919, 19.776], [-1.608, 0.926, 21.126], [-3.201, -1.835, 21.132], [-0.014, 3.687, 21.133], [-0.011, 0.004, 22.495], [-1.607, 2.764, 22.491], [-3.202, 0.004, 22.496]]}}], "notes_on_the_results": {"notes": ["in cell 1 one or more of the contact's atoms have at least four N neighbours, as in their nitride, which the mixed layer's thickness can miss; the barrier is that of this reacted interface", "in cell 1 the two interfaces together hold much more N than the semiconductor's formula gives, as the search could add and remove atoms; a real contact with less N to draw on could have another barrier", "a negative interface energy may mean that the two crystals gain by reacting, or may come from where a free chemical potential was put in its range. The barrier is that of the arrangements found, and another search could give a different one", "the search could add or remove atoms at the chemical potentials given, as if from a reservoir, and the interface energy includes what that gained; had the two crystals been their only source, with pure elements left over, the same cells would give 1.35 J/m², or less if those elements reacted in turn"]}, "run_times": ["structure search with the learned potential PET-MAD, 2 runs (87 to 192 atoms): 385 to 876 s each on 16 vCPUs (AMD EPYC, Intel Xeon).", "r²SCAN relaxation in our DFT code (87 atoms): 101 s on 16 vCPUs (AMD EPYC).", "r²SCAN single point in our DFT code (87 atoms): 380 s on 16 vCPUs (AMD EPYC)."]}